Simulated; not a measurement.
{"formula": "ZnGa2Te2Se2", "space_group": "P1", "property": "lattice thermal conductivity", "of": {"temperature_K": 300}, "method": {"name": "the phonons' Boltzmann equation with three-phonon, four-phonon and isotope scattering, and wave-like tunnelling between branches, on forces from r²SCAN+rVV10", "program": "The DFT code, phono3py 4.13 and FourPhonon 1.3, with our own scripts for the force constants", "known_error": "In our test of r²SCAN near 300 K on 44 crystals that are bonded in three dimensions, it lay typically 13% above single crystals' measured values and 50% above polycrystals', and one in ten was off by a factor of 2."}, "notes": ["Te and Se are ordered here on sites with like surroundings, over which a real sample may mix them at random. The conductivity is the ordered model's. Scattering by disorder is left out, so the disordered alloy's may be several times lower, above all where it mixes unlike masses.", "The conductivity is a mean over directions, for the perfect lattice as it is at 0 K, whether or not that survives to this temperature.", "The force constants were fitted to the forces in 296 randomly displaced supercells, with Born charges found by perturbation theory with r²SCAN.", "The strongest bonds set the cubic forces' share, which says little of a loosely held atom.", "The carriers' medians are weighted by the heat that each mode carries, and that of the free path needn't be the product of the other two. These medians follow whichever modes still carry the heat, so more scattering can raise them.", "Branches are counted from the lowest at each wavevector.", "The phonons' mesh has 1,859 wavevectors, and a listed mode's share of the heat is that of all its equivalent wavevectors together. The modes nearest Γ also stand for the longer waves that the mesh misses, so their shares, and those of the lowest frequencies, depend on the mesh.", "Tunnelling between branches is in the conductivity, and is left out of the shares of the heat and of the medians.", "The grains' walls are taken to scatter every phonon. The values by axis within one grain include tunnelling.", "An element's sites are numbered in the order in which the structure lists them.", "Wavevectors q are in the reciprocal axes of the conventional cell.", "The values leave out spin–orbit coupling.", "The remaining notes are on the crystal's structure and ground state.", "The gap in r²SCAN+rVV10 is typically 20 to 30% too narrow, by our tests.", "With spin–orbit coupling a gap in r²SCAN+rVV10 is usually too narrow, so it needn't be nearer the real one than the gap without."], "values": {"conductivity_W_per_m_K": 6.7, "conductivity_by_axis_W_per_m_K": {"a": 5.9, "b": 6.4, "c": 7.5}, "principal_conductivities_W_per_m_K": [5.9, 6.2, 7.9], "isotopically_pure_conductivity_W_per_m_K": 6.9, "conductivity_in_100_nm_grains_W_per_m_K": 3.4, "conductivity_by_axis_within_one_100_nm_grain_W_per_m_K": {"a": 3.0, "b": 3.2, "c": 3.8}, "frequency_below_which_heat_is_carried_in_100_nm_grains_cm-1": {"50%": 45, "90%": 81}, "percent_of_heat_by_the_lowest_three_branches_in_100_nm_grains": 77, "lattice_thermal_diffusivity_mm2_per_s": 4.6, "isochoric_heat_capacity_MJ_per_m3_K": 1.47, "heat_carriers": {"median_free_path_nm": 99, "median_speed_km_per_s": 2.0, "median_lifetime_ps": 46, "percent_of_heat_capacity_that_carries_half_the_heat": 1.2}, "frequency_below_which_heat_is_carried_cm-1": {"50%": 36, "90%": 68}, "percent_of_heat_by_frequency_cm-1": {"0 to 10": 5, "10 to 20": 16, "20 to 30": 16, "30 to 40": 20, "40 to 50": 18, "50 to 60": 10, "60 to 70": 5, "70 to 80": 4, "80 to 90": 2, "over 90": 3}, "percent_of_heat_by_branch": {"1": 35, "2": 28, "3": 24, "4": 2, "5": 2, "6": 3, "7 to 21": 6}, "modes_that_carry_the_most_heat": [{"branch": 1, "at": "q = (0, 1/13, 0)", "equivalent_wavevectors": 2, "frequency_cm-1": 10, "speed_km_per_s": 2.6, "lifetime_ps": 380, "percent_of_heat": 1.7}, {"branch": 3, "at": "q = (0, 1/13, 0)", "equivalent_wavevectors": 2, "frequency_cm-1": 17, "speed_km_per_s": 3.4, "lifetime_ps": 210, "percent_of_heat": 1.6}, {"branch": 3, "at": "q = (1/13, 0, 0)", "equivalent_wavevectors": 2, "frequency_cm-1": 18, "speed_km_per_s": 3.7, "lifetime_ps": 160, "percent_of_heat": 1.4}, {"branch": 1, "at": "q = (1/13, 0, 0)", "equivalent_wavevectors": 2, "frequency_cm-1": 9, "speed_km_per_s": 2.4, "lifetime_ps": 360, "percent_of_heat": 1.3}, {"branch": 3, "at": "q = (0, 0, 1/11)", "equivalent_wavevectors": 2, "frequency_cm-1": 19, "speed_km_per_s": 3.6, "lifetime_ps": 150, "percent_of_heat": 1.2}, {"branch": 1, "at": "q = (1/13, 0, −1/11)", "equivalent_wavevectors": 2, "frequency_cm-1": 9, "speed_km_per_s": 1.9, "lifetime_ps": 420, "percent_of_heat": 1.0}, {"branch": 1, "at": "q = (0, 1/13, −1/11)", "equivalent_wavevectors": 2, "frequency_cm-1": 9, "speed_km_per_s": 1.9, "lifetime_ps": 430, "percent_of_heat": 1.0}, {"branch": 3, "at": "q = (0, 1/13, −1/11)", "equivalent_wavevectors": 2, "frequency_cm-1": 23, "speed_km_per_s": 4.1, "lifetime_ps": 83, "percent_of_heat": 0.9}], "heat_capacity_weighted_anharmonic_linewidth_percent_of_frequency": 0.83, "cubic_forces_at_classical_thermal_displacements_percent_of_harmonic": 18, "four_phonon_percent_of_heat_carrying_phonons_scattering": 8, "tunnelling_percent_of_conductivity": 1}, "structure": {"cell": {"a": 5.717, "b": 5.787, "c": 6.928, "alpha": 113.6, "beta": 113.98, "gamma": 90.07}, "sites": [["Zn", "1a", 0, 0, 0], ["Ga", "1a", 0.2722, 0.7675, 0.4973], ["Ga", "1a", 0.4993, 0.535, 0.9952], ["Te", "1a", 0.0995, 0.1506, 0.7246], ["Te", "1a", 0.868, 0.3905, 0.2714], ["Se", "1a", 0.3942, 0.9025, 0.2544], ["Se", "1a", 0.6319, 0.6291, 0.7386]], "relaxed_in": "r²SCAN+rVV10", "starting_structure": "a calculated one from the Open Quantum Materials Database"}, "ground_state": {"method": "r²SCAN+rVV10", "program": "dft", "energy_above_hull_meV_per_atom": 15, "magnetic_order": "none"}, "notes_on_the_results": {"notes": ["The direction of the lowest principal value lies 9° from a.", "The conductivity would be 9% higher without four-phonon scattering, and unchanged in the relaxation-time approximation.", "Our own correction for the longest sound waves, which phono3py's mesh samples poorly, gives 9% of the conductivity.", "By the fitted force constants, the lowest optical mode at Γ is 69 cm⁻¹, with 49% of its kinetic energy on Te (30% on Te2 and 20% on Te1), 18% on Se (11% on Se1), 17% on Zn and 16% on Ga (10% on Ga1); and the lowest mode of the waves that double the cell, at q = (1/2, 1/2, 1/2), is 41 cm⁻¹, with 44% of its kinetic energy on Te (30% on Te1 and 13% on Te2), 25% on Ga (16% on Ga1), 19% on Se (15% on Se2) and 12% on Zn. A mode can be low because its atoms are heavy, so these shares needn't show which atom is held most loosely.", "A separate calculation of its harmonic spectrum, by frozen waves, found no imaginary mode at its own wavevectors."]}, "run_times": {"this_property": ["Drawing of randomly displaced supercells: 2 s on 4 vCPUs (AMD EPYC).", "r²SCAN+rVV10 single point, 208 runs: from 6 s (28 atoms, 9 k-points) to 19 s (35 atoms, 12 k-points) on 16 vCPUs, summing to 38 min.", "r²SCAN+rVV10 single point, 92 runs: from 17 s (21 atoms, 9 k-points) to 29 s (28 atoms, 2×2×2 k-mesh) on 4 vCPUs (AMD EPYC), summing to 34 min.", "r²SCAN DFPT permittivity and Born charges with their ground state (7 atoms, 96 k-points, 294-point k-mesh for the density and further k-points of its own for the field's response): 2.7 min on 16 vCPUs (AMD EPYC).", "phono3py and FourPhonon, phonon Boltzmann transport with three-phonon scattering and randomly sampled four-phonon processes, after a fit of force constants to given forces (7 atoms, 1,859 three-phonon q-points): 14 min on 16 vCPUs (AMD EPYC).", "Together these used 17 vCPU-hours."]}}